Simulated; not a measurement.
{"formula": "Ba5Pt2Sn", "space_group": "I4/mcm", "property": "relaxed structure and formation energy", "method": {"name": "r²SCAN", "program": "our DFT code", "known_error": "On alloys and other crystals with few anions or none in our tests, it missed measured formation enthalpies by 0.05 eV per atom and volumes by 1.5% on average. Its competing phases and elements may have used any of our builds. Put on one zero, their energies agreed within 0.13 meV per atom in nine of ten, but about one magnetic run in fifty ended in another state."}, "notes": ["A learned potential took the relaxation's first steps, and DFT finished it. No distortion of lower symmetry was looked for, except any that an order of spins or orbitals brings, so the crystal may be unstable against one.", "The values with spin–orbit coupling rest on a further run, with no atom moved and the spins started along c. All the others leave it out. In our tests on six compounds, our DFT code and VASP differed by 0.01 eV per atom on average in the coupling's effect on the formation energy.", "The hull is built from a list of measured and predicted phases of these elements, in the same method. Most of those were relaxed by a learned potential and then loosely by DFT, which in a few left the potential's cell as it was.", "In our tests the cohesive energies of 22 transition metals missed by 0.4 eV per atom on average, and a compound carries its elements' errors in proportion.", "The states at the Fermi level are averaged over about 0.1 eV.", "A label such as Ba1 counts that element's sites, in the structure's order.", "The formation energy is relative to bcc Ba, fcc Pt and grey Sn.", "Our list of phases has no other structure of this formula, so none was compared.", "r²SCAN puts grey tin, the reference for Sn, about 0.1 eV per atom too far below white tin, the metal (against the real difference in Mehl et al., arXiv:2010.07168). So a metal's formation energy can be about 0.1 eV too high for each Sn atom, as our fit to measured intermetallics also finds, with a wide scatter. That changes its energy above the hull only where elemental Sn is a competing phase."], "caution": "Some of these results are doubtful; see the notes after them.", "structure": {"cell": {"a": 8.621, "c": 15.922}, "sites": [["Ba", "4c", 0, 0, 0], ["Ba", "16l", 0.1721, 0.6721, 0.1346], ["Pt", "8h", 0.3805, 0.8805, 0], ["Sn", "4a", 0, 0, 0.25]], "relaxed_in": "r²SCAN", "before_relaxation": {"source": "a guess, made by putting other elements into another crystal's structure, and relaxing or resizing it with learned potentials", "space_group": "I4/mcm", "cell": {"a": 8.561, "c": 15.811}, "sites": [["Ba", "4c", 0, 0, 0], ["Ba", "16l", 0.1727, 0.6727, 0.1335], ["Pt", "8h", 0.3809, 0.8809, 0], ["Sn", "4a", 0, 0, 0.25]]}}, "values": {"formation_energy_eV_per_atom": -0.76, "energy_above_hull_meV_per_atom": 23, "cohesive_energy_eV_per_atom": 3.86, "band_gap_eV": 0.0, "states_at_fermi_level_per_eV_per_atom": 0.78, "unenhanced_sommerfeld_coefficient_mJ_per_K2_per_mol_of_atoms": 1.84, "density_g_per_cm3": 6.71, "volume_Å3_per_atom": 36.98, "magnetic_order": "ferromagnetic", "kind_of_order_is_decided_in_this_method": false, "net_moment_μB_per_formula_unit": 0.26, "formation_energy_with_spin_orbit_eV_per_atom": -0.732, "band_gap_with_spin_orbit_eV": 0.0, "states_at_fermi_level_with_spin_orbit_per_eV_per_atom": 0.83, "dimensions_of_bonding": 3, "is_polar": false, "nearest_neighbours_Å": {"Pt–Pt": 2.91, "Ba–Pt": 3.32, "Ba–Sn": 3.68}, "neighbours": {"Ba1": "4 Pt at 3.44 Å, 8 Ba at 3.85 Å and 2 Sn at 3.98 Å", "Ba2": "3 Pt (1 at 3.32 and 2 at 3.33 Å), 2 Sn at 3.68 Å and 5 Ba at 3.85 to 4.29 Å", "Pt": "1 Pt at 2.91 Å and 8 Ba (2 at 3.32, 4 at 3.33 and 2 at 3.44 Å)", "Sn": "10 Ba (8 at 3.68 and 2 at 3.98 Å)"}, "lowest_mixture_of_other_formulas": [{"formula": "Ba2Pt", "space_group": "R-3m", "share_of_atoms": 0.375, "formation_energy_eV_per_atom": -0.723, "structure_is_from": "Alexandria"}, {"formula": "Ba2Sn", "space_group": "Pnma", "share_of_atoms": 0.375, "formation_energy_eV_per_atom": -0.769, "structure_is_from": "the Materials Project"}, {"formula": "BaPt", "space_group": "P6_3/mmc", "share_of_atoms": 0.25, "formation_energy_eV_per_atom": -0.893, "structure_is_from": "the Materials Project"}], "energy_above_that_mixture_meV_per_atom": 23}, "notes_on_the_results": {"notes": ["The relaxed crystal is itself among the listed phases, one built by analogy with a form of Ba₅Ag₂Sn.", "The magnetic order is undecided, since the lowest states are too close to rank with confidence. DFT often gives a metal weak moments that the real one lacks, so this one's may not be real."]}, "run_times": {"relaxation_and_ground_state": ["The learned potential PET-MAD, first guess at the structure, which DFT may not use (16 atoms): 7 s on 4 vCPUs (AMD EPYC).", "Our DFT code, r²SCAN single point, 3 runs (16 atoms): from 10 s (75 k-points, light settings) to 22 s (4×4×4 k-mesh, spin-polarised, light settings) on 4 vCPUs (AMD EPYC), summing to 47 s.", "Our DFT code, r²SCAN single point, 6 runs (spin-polarised, light settings): from 13 s to 37 s (both of those: 16 atoms, 75 k-points) on 16 vCPUs (AMD EPYC), summing to 2.4 min.", "Our DFT code, r²SCAN relaxation, 5 runs (16 atoms): from 10 s (144 k-points, 2 steps) to 38 s (75 k-points, spin-polarised, 6 steps) on 16 vCPUs (AMD EPYC), summing to 2.1 min.", "Our DFT code, r²SCAN single point with band energies (16 atoms, 144 k-points, bands at 61 k-points, spin-polarised): 45 s on 16 vCPUs (AMD EPYC).", "Our DFT code, r²SCAN single point with density of states (16 atoms, 32 k-points, 256-point k-mesh for the density of states, spin-polarised): 18 s on 16 vCPUs (AMD EPYC).", "Our DFT code, r²SCAN+SOC single point with density of states (16 atoms, 32 k-points, 256-point k-mesh for the density of states): 69 s on 16 vCPUs (AMD EPYC).", "Together these used 1.8 vCPU-hours."]}}